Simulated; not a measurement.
{"formula": "LaOBr", "space_group": "P4/nmm", "property": "the gap, split-off energies, and Rashba and valley splittings of an insulator", "method": {"name": "a study of the band edges with spin–orbit coupling, starting from the crystal as relaxed in r²SCAN", "program": "dft", "settings": {"functional": "r2SCAN"}, "run_in": "r²SCAN with spin–orbit coupling", "as_run": ["The DFT code calculated the crystal again in r²SCAN with spin–orbit coupling, self-consistently and with no atom moved."], "in_general": "The DFT code finds the band edges self-consistently with spin–orbit coupling, on the ground state's structure. A Rashba or other linear coefficient is half the slope at which the spins' branches part, from where time reversal joins them. In r²SCAN, split-off energies lie typically 5% under the measurements in Carrier and Wei (arXiv:cond-mat/0403409). One giant Rashba splitting matches Sakano's photoemission (arXiv:1205.3005). The gaps are too narrow. The DFT code gives the levels and spins. Our own scripts take their differences and slopes, and take the crystal field out of a split-off energy by Hopfield's model."}, "notes": ["The DFT code calculated the crystal again in r²SCAN with spin–orbit coupling, self-consistently and with no atom moved.", "The crystal has an inversion, which with time reversal keeps every level twofold, so no band's spins are split."], "values": {"band_gap_with_spin–orbit_coupling_in_r²SCAN_in_eV": 4.15, "split-off_energy_of_the_valence_edge_in_r²SCAN_in_eV": 0.428, "spin_splitting_at_the_valence_edge_in_r²SCAN_in_meV": 0, "linear_coefficient_of_the_valence_edge's_spin_splitting_in_r²SCAN_in_eV_Å": 0, "share_of_Rashba's_pattern_in_the_valence_edge's_spins_in_r²SCAN_in_%": 0, "share_of_the_valence_edge's_spins_on_one_axis_in_r²SCAN_in_%": null, "overall_share_of_the_valence_edge's_spins_on_one_axis_in_r²SCAN_in_%": null, "split-off_energy_of_the_conduction_edge_in_r²SCAN_in_eV": null, "spin_splitting_at_the_conduction_edge_in_r²SCAN_in_meV": 0, "linear_coefficient_of_the_conduction_edge's_spin_splitting_in_r²SCAN_in_eV_Å": 0, "share_of_Rashba's_pattern_in_the_conduction_edge's_spins_in_r²SCAN_in_%": 0, "share_of_the_conduction_edge's_spins_on_one_axis_in_r²SCAN_in_%": null, "overall_share_of_the_conduction_edge's_spins_on_one_axis_in_r²SCAN_in_%": null, "valley_splitting_of_the_valence_edge_in_r²SCAN_in_meV": 0}, "structure": {"origin_choice": 2, "cell": {"a": 4.142, "c": 7.647}, "sites": [["La", "2c", 0.25, 0.25, 0.1572], ["O", "2a", 0.75, 0.25, 0], ["Br", "2c", 0.25, 0.25, 0.6427]], "relaxed_in": "r²SCAN", "starting_structure": "a measured one from the Crystallography Open Database"}, "notes_on_the_results": {"notes": ["Band gap with the coupling: 4.15 eV, direct, at Γ, against 4.29 eV without it.", "Without the coupling, the valence edge at Γ has three levels within 102 meV. With it, the second pair of levels there lies 68 meV lower than the first, and the third 471 meV lower. That fits one threefold level which the crystal field has split, with a split-off energy of 428 meV, though the levels' orbitals weren't examined.", "Without the coupling, the conduction edge isn't a threefold level that lies clear of the other bands, so it gets no split-off energy."]}, "run_times": {"this_calculation": ["r²SCAN+SOC single point with band energies (6 atoms, 64 k-points, with a search for the band edges over many further k-points): 7 s on 16 vCPUs (AMD EPYC)."]}}